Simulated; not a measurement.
{"formula": "LaBi3Se6", "space_group": "P2_1/m", "property": "electric field gradients and quadrupole couplings", "method": {"name": "r²SCAN+rVV10", "program": "dft", "known_error": "In our tests on 74 crystals, 83 quadrupole couplings of various elements lay typically 10% from the measured ones, and within 25% four times in five, though small ones can be far off."}, "notes": ["The gradients are for atoms at rest. Vzz is the tensor's principal value of largest size. A coupling is the size of eQVzz/h, for the isotope's tabulated quadrupole moment Q (Stone, IAEA, INDC(NDS)-0833, 2021, and for Bi arXiv:2503.19488). A site's number counts its element's sites in the structure's order. The gradients are calculated with harder PAW data than usual, which can change the gradients at elements other than Bi by about a tenth.", "Spin–orbit coupling is left out, which can move the gradients at and beside Bi. In our tests it moved some heavy elements' by next to nothing, and Bi's in Bi₂Se₃ by over half.", "The remaining notes are on the crystal's structure and ground state.", "Without spin–orbit coupling, the gap in r²SCAN+rVV10 of a compound of Pb, Bi or Po can be far wider than the real one, as it is in PbTe and Bi₂Te₃.", "With spin–orbit coupling a gap in r²SCAN+rVV10 is usually too narrow, so it needn't be nearer the real one than the gap without."], "caution": "The crystal's structure or ground state is in some doubt; see the notes after the results.", "structure": {"cell": {"a": 12.213, "b": 4.164, "c": 12.117, "beta": 108.36}, "sites": [["La", "2e", 0.1918, 0.25, 0.0419], ["Bi", "2e", 0.3385, 0.25, 0.4434], ["Bi", "2e", 0.5978, 0.25, 0.1505], ["Bi", "2e", 0.9711, 0.25, 0.6905], ["Se", "2e", 0.1193, 0.25, 0.4758], ["Se", "2e", 0.2439, 0.25, 0.8015], ["Se", "2e", 0.5723, 0.25, 0.3958], ["Se", "2e", 0.6065, 0.25, 0.9229], ["Se", "2e", 0.7701, 0.25, 0.7508], ["Se", "2e", 0.9669, 0.25, 0.1111]], "relaxed_in": "r²SCAN+rVV10", "starting_structure": "a calculated one from the Alexandria database"}, "values": {"sites": {"La": {"Vzz_1e21_V_per_m2": -3.73, "asymmetry": 0.45, "isotope": "139La", "quadrupole_coupling_size_MHz": 18.6, "highest_NQR_line_MHz": 3.89}, "Bi1": {"Vzz_1e21_V_per_m2": -8.02, "asymmetry": 0.43, "Vzz_axis": "towards a neighbouring Se", "isotope": "209Bi", "quadrupole_coupling_size_MHz": 81.8, "highest_NQR_line_MHz": 13.4}, "Bi2": {"Vzz_1e21_V_per_m2": 6.41, "asymmetry": 0.67, "Vzz_axis": "at 61° to its shortest bond (to Se)", "isotope": "209Bi", "quadrupole_coupling_size_MHz": 65.4, "highest_NQR_line_MHz": 10.5}, "Bi3": {"Vzz_1e21_V_per_m2": -14.6, "asymmetry": 0.62, "Vzz_axis": "at 20° to its shortest bond (to Se)", "isotope": "209Bi", "quadrupole_coupling_size_MHz": 149, "highest_NQR_line_MHz": 24.0}, "Se1": {"Vzz_1e21_V_per_m2": -3.61, "asymmetry": 0.18}, "Se2": {"Vzz_1e21_V_per_m2": -23.9, "asymmetry": 0.2}, "Se3": {"Vzz_1e21_V_per_m2": -11.8, "asymmetry": 0.04}, "Se4": {"Vzz_1e21_V_per_m2": 10.5, "asymmetry": 0.7}, "Se5": {"Vzz_1e21_V_per_m2": 12.6, "asymmetry": 0.48}, "Se6": {"Vzz_1e21_V_per_m2": -9.7, "asymmetry": 0.54}}}, "ground_state": {"method": "r²SCAN+rVV10", "program": "dft", "energy_above_hull_meV_per_atom": 3, "magnetic_order": "none"}, "notes_on_the_results": {"notes": ["By Löwdin's projections, Bi1's p orbital along the axis of Vzz holds 0.78 electrons, and the two across it 0.75 each on average; Bi2's p orbital along the axis of Vzz holds 0.76 electrons, and the two across it 0.77 each on average; Bi3's p orbital along the axis of Vzz holds 0.79 electrons, and the two across it 0.75 each on average. These counts move charge from anions to cations, so they compare only between sites with like neighbours, and to about 0.03 electron. In our tests an imbalance of under 0.2 electron followed the gradient poorly.", "The remaining notes are on the crystal's structure and ground state.", "The ground state's band edges weren't searched for again with spin–orbit coupling, so its gap with that may be too wide."]}, "run_times": {"this_property": ["r²SCAN+rVV10 single point with electric field gradients (20 atoms, 81 k-points, 800 eV cutoff): 83 s on 16 vCPUs (AMD EPYC).", "r²SCAN+rVV10 single point (20 atoms, 81 k-points): 32 s on 16 vCPUs (AMD EPYC).", "Together these used 31 vCPU-minutes."]}}